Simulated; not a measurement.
{"reaction": "MgCp(NCO) → MgCp + NCO", "what": "Loss of NCO from (cyclopentadienyl)(isocyanato)magnesium as a radical, in the gas", "ligands": {"Cp": "cyclopentadienyl", "NCO": "isocyanato"}, "about": "Each species is calculated as one uncharged molecule in vacuum, in its lowest form found, whatever its form in a real solid, liquid or vapour. Molecules are chosen to fill series, and some have never been made.", "series": ["Loss of X from MgCpX as a radical, in the gas", "Loss of NCO from Mg(NCO)Z as a radical, in the gas"], "method": {"program": "The DFT code, in Gaussian basis sets, with all electrons and scalar relativity (X2C).", "structures": "Shapes, conformers and spins were searched with the learned potential OrbMol-v2. The lowest few of each spin were then relaxed in PBE0-D3(BJ), which also gave the harmonic vibrations. That used x2c-TZVPPall on C and H, and the energies' basis on other atoms.", "energies": "Single points on those structures, each with a search for lower electronic states, in x2c-TZVPPall (quadruple zeta from K on) with added diffuse functions, and with no counterpoise correction. Open shells are unrestricted, and so is a singlet where that lowers it. Each species has the spin that is lowest in ωB97M-V, which is the main method. ωB97M(2) is a double hybrid.", "CCSD(T)": "On restricted Hartree–Fock orbitals, in x2c-TZVPPall, plus MP2's change on going to x2c-QZVPPall with added diffuse functions. Hf to Hg instead have cc-pwCVTZ-PP and cc-pwCVQZ-PP, with core potentials. The valence is correlated, with any shells just under it, and the rest is frozen. It isn't extrapolated to a complete basis.", "thermal_terms": "An ideal gas at 1 bar, of rigid rotors with PBE0-D3(BJ)'s unscaled harmonic vibrations. The entropy of modes under about 100 cm⁻¹ is damped by Grimme's formula. Only one conformer counts, so entropies and free energies of floppy molecules are rough. All the methods share these terms, and the spin–orbit shift.", "charges_and_bond_orders": "Intrinsic charges and spin populations come from the DFT code's own form of intrinsic atomic orbitals, and bond orders are Wiberg–Mayer indices in similar orbitals.", "spin_orbit_coupling": "Only degenerate radicals' first-order lowering is counted, from their PBE0 orbitals, or for a free atom from the DFT code's built-in PBE atom."}, "check_against_measurements": "This reaction counts as unchecked, as the check had too few cases like it. On 36 measured main-group bond enthalpies (nearly all to H, halogens or alkyls, and none of them to Ga or In), ωB97M-V is off by a mean of 10 kJ/mol (3.1%), and passes the marks that were set beforehand.", "check_of_the_search": "Of 139 random reactions that were searched again, with 2.5 times the effort and other random starts, 0 of 263 species and 2 of 32 saddles came out over 4 kJ/mol lower. The largest fall in a barrier was 41 kJ/mol (13%). The reaction enthalpies moved by a mean of 0.1 kJ/mol (0.04%). That leaves out 1 whose repeat hadn't ended.", "products_less_reactants": {"enthalpy_at_298_K_kJ_per_mol": {"ωB97M-V": 478.1, "PBE0-D3(BJ)": 459.1, "r²SCAN-D4": 456.0, "ωB97M(2)": 464.8, "CCSD(T)": 473.3}, "agreement": "The 5 values agree on its sign. They span 22 kJ/mol, or 5% of ωB97M-V's.", "its_parts_kJ_per_mol": {"ωB97M-V electronic energy": 487.4, "spin–orbit shift": -0.5, "PBE0-D3(BJ) zero-point energy": -9.5, "heating to 298 K": 0.8}, "PBE0-D3(BJ)_entropy_at_298_K_J_per_mol_K": 156, "ωB97M-V_Gibbs_energy_at_1_bar_kJ_per_mol": {"298 K": 431, "500 K": 398, "700 K": 364}, "D3(BJ)_dispersion's_part_of_PBE0's_value_kJ_per_mol": 5.4}, "the_broken_bond_in_PBE0-D3(BJ)": {"ligand": "NCO", "distances_Å": {"Mg–N": 1.881}, "bond_order": 0.32, "relaxed_force_constant_N_per_m": 264, "ligand's_intrinsic_charge_e": -0.83, "ligand's_Bader_charge_e": -0.89, "electronic_energy_to_part_the_unrelaxed_fragments_kJ_per_mol": 473, "their_relaxation_afterwards_kJ_per_mol": {"the rest": -3, "the ligand": -3}}, "ceilings_on_the_rate": {"method": "A rough ceiling, as no path was searched: the equilibrium constant, times the rate at which the two products would rejoin if every collision of hard spheres 5 Å across did so, and at most kT/h. A barrier to rejoining, a change of spin or the need to line up makes the real rate lower, perhaps by powers of ten. It's the forward rate alone, in the high-pressure limit, so a small molecule at a reactor's pressure can be far slower, and a surface far faster. The rates aren't checked against measurements, and an error of 10 kJ/mol changes one 8-fold at 300 °C. The methods share their entropies, whose error can be tenfold too, and isn't in the spread.", "200 °C": {"log10_of_the_rate_per_s": {"ωB97M-V": -34.5, "PBE0-D3(BJ)": -32.4, "r²SCAN-D4": -32.1, "ωB97M(2)": -33.1, "CCSD(T)": -34.0}, "spread_across_methods_in_powers_of_ten": 2.4, "in_ωB97M-V": {"set_by": "the products' parting", "ΔH_kJ_per_mol": 477, "log10_of_the_prefactor_of_exp(−ΔH/RT)_per_s": 18.1}}, "300 °C": {"log10_of_the_rate_per_s": {"ωB97M-V": -25.3, "PBE0-D3(BJ)": -23.6, "r²SCAN-D4": -23.3, "ωB97M(2)": -24.1, "CCSD(T)": -24.9}, "spread_across_methods_in_powers_of_ten": 2.0, "in_ωB97M-V": {"set_by": "the products' parting", "ΔH_kJ_per_mol": 476, "log10_of_the_prefactor_of_exp(−ΔH/RT)_per_s": 18.1}}, "400 °C": {"log10_of_the_rate_per_s": {"ωB97M-V": -18.8, "PBE0-D3(BJ)": -17.3, "r²SCAN-D4": -17.1, "ωB97M(2)": -17.8, "CCSD(T)": -18.4}, "spread_across_methods_in_powers_of_ten": 1.7, "in_ωB97M-V": {"set_by": "the products' parting", "ΔH_kJ_per_mol": 475, "log10_of_the_prefactor_of_exp(−ΔH/RT)_per_s": 18.1}}}, "species": [{"species": "MgCp(NCO)", "name": "(cyclopentadienyl)(isocyanato)magnesium", "formula": "C6H5MgNO", "spin": "singlet", "starts_relaxed": {"by the learned potential": 32, "by DFT, until clearly higher": 1}, "in_PBE0-D3(BJ)": {"bonds_to_the_centre": [{"ligand": "Cp", "count": 1, "binds": "by 5 of its 5 possible donor atoms", "distances_Å": {"Mg–C": [2.29, 2.291, 2.291, 2.291, 2.291]}, "sum_of_those_bonds'_orders": 0.3, "ligand's_intrinsic_charge_e": -0.9}, {"ligand": "NCO", "count": 1, "distances_Å": {"Mg–N": 1.881}, "bond_order": 0.32, "relaxed_force_constant_N_per_m": 264, "ligand's_intrinsic_charge_e": -0.83}], "angles_degrees": {"Cp–Mg–N": [180]}, "centre's_charge_e": {"intrinsic": 1.73, "Bader": 1.72}, "dipole_moment_D": 4.6, "highest_filled_level_eV": -7.37, "orbital_gap_eV": 6.59, "zero_point_energy_kJ_per_mol": 255.6, "entropy_at_298_K_J_per_mol_K": 370, "strongest_harmonic_infrared_bands_[cm⁻¹,km/mol]": [[124, 43], [596, 144], [810, 288], [1033, 53], [2358, 1574]], "atoms_Å": "Mg 0.000 0.000 0.000; C -0.276 1.024 -2.030; C 0.207 1.990 -1.115; C 1.498 1.588 -0.694; C 1.813 0.373 -1.349; C 0.717 0.024 -2.175; H -1.223 1.057 -2.547; H -0.308 2.890 -0.811; H 2.140 2.127 -0.013; H 2.737 -0.177 -1.256; H 0.659 -0.839 -2.821; O -1.727 -2.180 3.212; C -1.250 -1.579 2.322; N -0.765 -0.968 1.420"}}, {"species": "MgCp", "name": "(cyclopentadienyl)magnesium", "formula": "C5H5Mg", "spin": "doublet", "⟨S²⟩_in_ωB97M-V": 0.75, "starts_relaxed": {"by the learned potential": 24, "by DFT, until clearly higher": 1}, "in_PBE0-D3(BJ)": {"bonds_to_the_centre": [{"ligand": "Cp", "count": 1, "binds": "by 5 of its 5 possible donor atoms", "distances_Å": {"Mg–C": [2.349, 2.349, 2.351, 2.352, 2.353]}, "sum_of_those_bonds'_orders": 0.27, "ligand's_intrinsic_charge_e": -0.94}], "centre's_charge_e": {"intrinsic": 0.94, "Bader": 0.89}, "centre's_intrinsic_spin_population": 0.94, "dipole_moment_D": 0.46, "highest_filled_level_eV": -4.89, "orbital_gap_eV": 2.96, "zero_point_energy_kJ_per_mol": 219.4, "entropy_at_298_K_J_per_mol_K": 295, "strongest_harmonic_infrared_bands_[cm⁻¹,km/mol]": [[383, 48], [802, 247], [1033, 30], [1156, 8], [1470, 5]], "atoms_Å": "Mg 0.000 0.000 0.000; C -0.815 2.184 -0.316; C 0.221 2.251 0.643; C 1.426 1.867 0.013; C 1.135 1.562 -1.337; C -0.250 1.758 -1.540; H -1.852 2.436 -0.150; H 0.114 2.563 1.672; H 2.402 1.834 0.474; H 1.850 1.255 -2.087; H -0.779 1.628 -2.472"}}, {"species": "NCO", "name": "the neutral radical of the isocyanato ligand", "formula": "CNO", "smiles": "[N]=C=O", "spin": "doublet", "⟨S²⟩_in_ωB97M-V": 0.764}], "run_times": ["search over shapes, conformers and spins, with the learned potential OrbMol-v2, 3 runs (3 to 14 atoms): 10 to 66 s each on 4 vCPUs (AMD EPYC).", "PBE0-D3(BJ) relaxations and vibrations, in the DFT code (14 atoms): 117 s on 8 vCPUs (AMD EPYC).", "single points in four functionals, with PBE0's charges and bond orders, in the DFT code (14 atoms): 90 s on 8 vCPUs (AMD EPYC).", "PBE0-D3(BJ) relaxations and vibrations, in the DFT code, 2 runs (3 to 11 atoms): 46 to 67 s each on 4 vCPUs (AMD EPYC, Intel Xeon).", "single points in four functionals, with PBE0's charges and bond orders, in the DFT code, 2 runs (3 to 11 atoms): 20 to 67 s each on 4 vCPUs (AMD EPYC).", "CCSD(T) in a triple-zeta basis, and MP2 in a quadruple-zeta one, in the DFT code, 2 runs (11 to 14 atoms): 84 to 164 s each on 16 vCPUs (AMD EPYC).", "CCSD(T) in a triple-zeta basis, and MP2 in a quadruple-zeta one, in the DFT code (3 atoms): 20 s on 4 vCPUs (AMD EPYC).", "PBE0-D3(BJ) single points of the two unrelaxed fragments, in the DFT code (11 atoms): 10 s on 4 vCPUs (AMD EPYC)."]}